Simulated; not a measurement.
{"formula": "AlTi2O4", "space_group": "I-4", "property": "orbital make-up of the electronic states", "method": {"name": "r²SCAN+U (U = 1.4 eV on Ti), with Löwdin's projections of the states", "program": "our DFT code", "known_error": "In our tests on eleven compounds of Cr to Ni, VASP's U, which acts on other orbitals than our DFT code's, gave the d states 1 to 9 points more of the valence edge, in one made the lowest empty state another band's, and moved the d states' centre up by up to 0.4 eV and the anion's p down by up to 0.6 in the five where those were compared, while another choice of orbitals often changes a share by 10 to 60% of itself."}, "notes": ["Our DFT code projects the states on free atoms' orbitals, made orthogonal by Löwdin's method, and our own script averages over energy, so counts and shares are approximate.", "A shell's centre is the mean energy of the middle 80% of its filled states, over all its element's atoms, and its marks are the means around their 10% and 90% points. Its count includes its share of the bonds, so a formally empty shell has one too.", "What a shell has below the lowest energy that is counted, as in the 2s bands of N, O and F, is left out, so its count can be short.", "Energies are from the valence-band top, and states are counted down to −12 eV. A shell may have gaps between its marks, so its centre is a mean and needn't be a level. Weight in a distant band can pull a mark far out, and the centre too.", "The U lowers the filled states of the shell that it acts on and raises the empty ones, so these figures depend on its size.", "The shares of the highest filled and the lowest empty state are means over any states that are degenerate with them. Those within 0.3 eV can differ, since a flatter band nearby can outweigh that state.", "The rest of the states lies in shells that aren't named, such as most elements' outer s, or in no orbital, as between the atoms. Most metals' empty p shells aren't projected on, so their neighbours' counts and shares take in part of that weight.", "The remaining notes are on the crystal's structure and ground state.", "r²SCAN+U can choose the wrong magnetic order, or give one to a crystal that really has none.", "A U can give moments to a compound with one d electron that really has none, as it does the metal SrVO₃, and VO₂, whose ions really pair.", "With a U, an order of the d orbitals can distort a crystal far more than it really does."], "caution": "The crystal's structure or ground state is in some doubt; see the notes after the results.", "values": {"filled_shells": {"Al 3p": {"electrons_per_atom": 0.7, "centre_eV": -7.05, "lower_mark_eV": -7.9, "upper_mark_eV": -5.4}, "Ti 3d": {"electrons_per_atom": 2.4, "centre_eV": -2.81, "lower_mark_eV": -7.3, "upper_mark_eV": -0.1}, "O 2p": {"electrons_per_atom": 5.1, "centre_eV": -5.91, "lower_mark_eV": -7.8, "upper_mark_eV": -4.4}}, "shares_within_0.3_eV_of_the_valence_band_top_percent": {"Ti 3d": 89, "O 2p": 9, "Al 3p": 1, "the rest": 1}, "shares_within_0.3_eV_of_the_conduction_band_bottom_percent": {"Ti 3d": 89, "O 2p": 8, "Al 3p": 1, "the rest": 2}, "shares_of_the_highest_filled_state_percent": {"Ti 3d": 89, "O 2p": 9, "Al 3p": 1, "the rest": 1}, "shares_of_the_lowest_empty_state_percent": {"Ti 3d": 91, "O 2p": 5, "Al 3p": 1, "the rest": 2}}, "structure": {"cell": {"a": 5.915, "c": 8.44}, "sites": [["Al", "2a", 0, 0, 0], ["Al", "2c", 0, 0.5, 0.25], ["Ti", "8g", 0.0006, 0.2431, 0.6255], ["O", "8g", 0.0073, 0.2463, 0.8763], ["O", "8g", 0.0078, 0.7417, 0.3744]], "relaxed_in": "r²SCAN+U (U = 1.4 eV on Ti)", "starting_structure": "a calculated one from the Open Quantum Materials Database"}, "ground_state": {"method": "r²SCAN+U", "program": "our DFT code", "energy_above_hull_meV_per_atom": 12, "magnetic_order": "antiferromagnetic"}, "notes_on_the_results": {"notes": ["The remaining notes are on the crystal's structure and ground state.", "The crystal's structure is within 0.1 Å of space group Fd-3m.", "The crystal's relaxation began in space group Fd-3m with 14 atoms in the primitive cell, and didn't keep that symmetry.", "Learned potentials relaxed some other structures of this formula and put them higher, and DFT didn't calculate them, so one may still be lower.", "The lowest calculated mixture of competing phases rests on the fitted energy of Ti, with which that metal's compounds are usually off by 0.1 eV for each of its atoms, and seldom by over 0.3. Alloys and other metal-rich compounds of Ti are left out in r²SCAN+U, and one of them might lower the mixture.", "The electrons with a U may settle in several states, and this is the lowest that a search found in this cell."]}, "run_times": {"this_property": ["Our DFT code, r²SCAN+U single point with density of states (28 atoms, 100 k-points, 700-point k-mesh for the density of states, spin-polarised): 4.2 min on 16 vCPUs (AMD EPYC)."]}}